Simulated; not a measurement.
{"formula": "Sr2Rh2Sn3", "space_group": "C2/m", "property": "orbital make-up of the electronic states", "method": {"name": "r²SCAN, with Löwdin's projections of the states", "program": "our DFT code", "known_error": "In our tests on 61 crystals, our DFT code and VASP agreed within 0.05 eV on a centre and 1 point on a share nine times in ten, but another choice of orbitals often changes a share by 10 to 60% of itself, and typically moves a centre by 0.1 eV, or by 0.3 for an early metal's d and 0.7 for a metal's p."}, "notes": ["Our DFT code projects the states on free atoms' orbitals, made orthogonal by Löwdin's method, and our own script averages over energy, so counts and shares are approximate.", "A shell's centre is the mean energy of the middle 80% of its filled states, over all its element's atoms, and its marks are the means around their 10% and 90% points. Its count includes its share of the bonds, so a formally empty shell has one too.", "Energies are from the Fermi level, and states are counted down to −12 eV, or −17 for Sn 5s and Sn 5p. A shell may have gaps between its marks, so its centre is a mean and needn't be a level. Weight in a distant band can pull a mark far out, and the centre too.", "Densities of states are of both spins, and are converged to about 5%, except beside narrow peaks and in dips. Those at the Fermi level are averaged over about 0.1 eV, so beside a steep edge they take in its tail.", "The rest of the states lies in shells that aren't named, such as most elements' outer s, or in no orbital, as between the atoms. Most metals' empty p shells aren't projected on, so their neighbours' counts and shares take in part of that weight.", "The empty d shell of Sr is projected on for the shares, and not for the counts.", "The d shell of Sr is wide enough to take in part of the neighbours' states, so its weight at the Fermi level can be too high.", "These states are calculated without spin–orbit coupling, which would split Sn 5p."], "structure": {"cell": {"a": 11.43, "b": 4.342, "c": 7.865, "beta": 118.38}, "sites": [["Sr", "4i", 0.3575, 0, 0.2244], ["Rh", "4i", 0.3751, 0, 0.7884], ["Sn", "2a", 0, 0, 0], ["Sn", "4i", 0.1421, 0, 0.4471]], "relaxed_in": "r²SCAN", "starting_structure": "a calculated one from the Alexandria database"}, "values": {"filled_shells": {"Rh 4d": {"electrons_per_atom": 8.6, "centre_eV": -2.31, "lower_mark_eV": -3.9, "upper_mark_eV": -1.1}, "Sn 5s": {"electrons_per_atom": 1.5, "centre_eV": -7.68, "lower_mark_eV": -9.7, "upper_mark_eV": -3.0}, "Sn 5p": {"electrons_per_atom": 3.0, "centre_eV": -2.97, "lower_mark_eV": -6.1, "upper_mark_eV": -0.7}}, "states_at_the_fermi_level_per_eV_per_atom": 0.47, "mean_states_per_eV_per_atom_in_ranges_from_the_fermi_level": {"−1.5 to 0 eV": 0.54, "−0.3 to 0 eV": 0.39, "0 to 0.3 eV": 0.49, "0 to 1.5 eV": 0.52}, "shares_at_the_fermi_level_percent": {"Rh 4d": 36, "Sn 5p": 34, "Sr 4d": 20, "Sn 5s": 4, "the rest": 6}, "states_at_the_fermi_level_per_eV_per_atom_of_its_element": {"Sr 4d": 0.32, "Rh 4d": 0.6, "Sn 5s": 0.049, "Sn 5p": 0.37}}, "ground_state": {"method": "r²SCAN", "program": "our DFT code", "energy_above_hull_meV_per_atom": 69, "magnetic_order": "none"}, "notes_on_the_results": {"notes": ["Within 1.5 eV of the Fermi level the density of states, per eV and atom and averaged over about 0.1 eV, is highest (0.88) at the lower end of that range. Within 1.5 eV of the Fermi level it is lowest (0.37) at +0.40 eV."]}, "run_times": {"this_property": ["Our DFT code, r²SCAN single point with density of states, 2 runs (7 atoms, 10×10×10 k-mesh, 17×17×17 k-mesh for the density of states): 68 to 73 s each on 16 vCPUs (AMD EPYC).", "Of these, the runs added for the analysis of the shells (methods run: r²SCAN) used 18 vCPU-minutes.", "Of these, the runs added for the analysis of the Fermi level (methods run: r²SCAN) used 19 vCPU-minutes.", "A calculation may also rest on runs that weren't added for it."]}}